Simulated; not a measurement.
{"formula": "Cs2Li2PuO6", "space_group": "R-3m", "property": "effective masses", "method": {"name": "r²SCAN without spin–orbit coupling or phonons, as the bare bands' conductivity masses, averaged over each edge's carriers at 300 K", "program": "The DFT code and BoltzTraP2 26.3.1"}, "notes": ["A carrier's mass is the harmonic mean over directions.", "The distance to the next band is the least at one k-point, among the states within 0.1 eV of the edge.", "Values are capped at 50 mₑ. A heavier mass is only rough, and the interpolation's noise can make it far too light.", "In reality an actinide's 5f bands are much changed by spin–orbit coupling and by correlation, which are left out, so the figures for any edge that is made of them are only a rough guide.", "Coordinates of k are in the reciprocal axes of the conventional cell.", "The remaining notes are on the crystal's structure and ground state.", "The ground state's two gaps alone don't show whether spin–orbit coupling has inverted the bands.", "Where empty 5f levels set the gap, that in r²SCAN can be far narrower than a hybrid functional's, and we haven't tested it against measurement.", "With spin–orbit coupling a gap in r²SCAN is usually too narrow, unless the bands are inverted, so it needn't be nearer the real one than the gap without."], "caution": "Some of these results are doubtful; see the notes after them.", "structure": {"cell": {"a": 5.979, "c": 18.497}, "sites": [["Cs", "6c", 0, 0, 0.2161], ["Li", "6c", 0, 0, 0.394], ["Pu", "3a", 0, 0, 0], ["O", "18h", 0.1531, 0.8469, 0.0626]], "relaxed_in": "r²SCAN", "starting_structure": "a calculated one from the Alexandria database"}, "values": {"electron_mass_mₑ": "over 50", "electron_masses_by_direction_mₑ": {"in the ab plane": "over 50", "along c": "over 50"}, "electron_density_of_states_mass_mₑ": 46, "effective_density_of_conduction_states_at_300_K_per_cm3": 7.9e+21, "conduction_bottom_at": "Γ", "distance_to_the_next_conduction_band_eV": 1.07, "hole_mass_mₑ": 6.9, "hole_masses_by_direction_mₑ": {"in the ab plane": 7.0, "along c": 6.7}, "hole_density_of_states_mass_mₑ": 16, "effective_density_of_valence_states_at_300_K_per_cm3": 1.6e+21, "valence_top_at": "near k = (0.34, 0, 0.57)", "distance_to_the_next_valence_band_eV": 0.01}, "ground_state": {"method": "r²SCAN", "program": "dft", "energy_above_hull_meV_per_atom": 107, "magnetic_order": "none"}, "notes_on_the_results": {"notes": ["The conduction band comes within 0.02 eV of its bottom at a point near k = (0.34, 0, 0.57) too.", "Electrons, whose edge lies at Γ: 2800 mₑ in the ab plane and 450 along c, with a harmonic mean of 1000. Their band comes within 0.02 eV of that edge at a point near k = (0.34, 0, 0.57), where the gap counts as direct. Their density-of-states mass, with all bands and valleys, is 46.2 mₑ. At the edge's own wavevector, the next band lies 1.11 eV higher. Among the states within 0.1 eV of the edge, that vertical distance falls to about 1.07 eV.", "With spin–orbit coupling the conduction bottom is at the zone-boundary point k = (0.5, 0, 0.5), so the electrons' masses may differ from these.", "The gap of these bands, 0.68 eV, is well under HSE06's with spin–orbit coupling, 2.06, so their edges may be other states than the real ones, or have other shapes."], "on_the_method": {"known_error": "We have no test on bands as narrow as its electrons' and holes', whose masses depend strongly on the functional, and whose real carriers often hop as small polarons."}}, "run_times": {"this_property": ["r²SCAN single point with band energies, 3 runs (11 atoms, 128 k-points): from 11 s (bands at 2 k-points) to 19 s (bands at 67 k-points) on 4 vCPUs (Intel Xeon), summing to 44 s.", "r²SCAN single point with band energies, 3 runs (11 atoms, 128 k-points): from 10 s (bands at 233 k-points) to 17 s (bands at 320 k-points) on 16 vCPUs (Intel Xeon), summing to 41 s.", "BoltzTraP2, band interpolation and Boltzmann transport (11 atoms, 7 bands, 300 irreducible k-points): 7 s on 4 vCPUs (Intel Xeon).", "Together these used 14 vCPU-minutes."]}}